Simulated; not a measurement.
{"film": "amorphous Ga–Zn oxide (Ga:Zn = 1:2)", "defect": "an oxygen vacancy", "series": "Oxygen vacancies in amorphous Ga–Zn oxide (Ga:Zn = 1:2), from site to site", "method": "Plane-wave PAW DFT in our DFT code, at the one k-point (¼, ¼, ¼) and at the film's own fixed lattice. r²SCAN found the structures, with the middle of a smooth cutoff at 330 eV in the searches and then at 540 eV. HSE06, DD-PBE0 and HISS are single points at those structures, at 510 eV. DD-PBE0 has 1/ε∞ = 0.302 of exact exchange, by the film's calculated ε∞, and HISS is a double range-separated hybrid. An even number of electrons was relaxed without spin, and then tested for a lower magnetic state in r²SCAN, but in the hybrids only at saddles with a narrow gap. \"HSE06, relaxed\" is no single point, but has each structure converged again in HSE06. At each charge DFT relaxed starting structures about the site, and for a full shell that stayed there a learned potential proposed more. The lowest form at the site was taken, which needn't be the lowest in the cell. Where hops were searched, it then settled, step by step, into any lower minimum that it reaches with its electrons kept, either over less than 0.2 eV or, if that minimum is no hop away, by a way no higher than its lowest hop. Values are for the settled form unless they say otherwise. A vacancy lies at that O site of the perfect film which is left over when all O are matched to those by the least movement, so it can move while trapped electrons stay on some of the same metals. An ionised one often settles at another site, and its main level then includes that move. Annealing, which wasn't done, would let an ionised one find lower sites and the glass close up further about it, and so raise its levels. A formation energy has the Fermi level at the conduction edge, counts O from ½O₂ and H from ½H₂ at rest, and has Kumagai and Oba's correction for a charge's images. A level (q/q′) is the Fermi level at which those charges tie. Levels are counted from the same method's conduction edge in the perfect cell, with its atoms at rest, so a negative one is in the gap and a positive one in the band. That edge is at Γ, from a 2×2×2 mesh. Electrons that spread over more than a quarter of the atoms are the band's, and give no value. Atoms' shares and charges, lengths and harmonic wavenumbers are r²SCAN's. A free energy adds the ideal gas and three modes for each atom that comes or goes, and no other change in the film's vibrations or edges. To see whether the glass itself had relaxed, each full shell's form was undone, with any missing O put back in the best of up to 25 holes. A form one hop away wasn't, and may include such a gain. It's the end of one of the lowest few hops, and others may end lower. In, Ga and Zn count as bonded to O within 2.65, 2.35 and 2.5 Å, and to H within 2.45, 2.2 and 2.25. A bond to O is broken or made if it passes that by 0.15 Å on both sides. Coordinates are in Å from the O, the vacant site, the H or the middle of two H.", "film's_making": "The film is modelled by 7 cubic, periodic and stoichiometric cells of 156 atoms, with no surface and no hydrogen of their own. A learned potential cooled each from a melt, at 30 K/ps from 1,900 to 700 K, at no pressure. Most compositions were cooled more slowly, but those like this one then tend to crystallise. 1 more of this film's cells was dropped for beginning to crystallise. r²SCAN relaxed the cells to zero pressure, though a cube keeps a shear stress of about 1 GPa, and aged them: it put a vacancy (neutral, and +2) or a proton at each O, or a hydride beside each metal atom, relaxed, undid that and relaxed again, and kept any form that was over 0.04 eV lower with no O–O or metal–metal bond. A wider search can still find lower ones. A sputtered or ALD film isn't made so, and its structure may differ.", "known_errors": "At 34 sites r²SCAN's search was repeated with twice the effort and another seed. Of their 60 forms, 49 kept their energy within 0.05 eV. Seven came out lower, by up to 0.4 eV (about 30% of r²SCAN's gap), and four higher, by up to 0.75. Forms in five compositions were relaxed again in cells eight times as large, in r²SCAN at the lower cutoff and with no new search. Some bare vacancies then gave their electrons to the band, and fell by 0.4 to 1.5 eV (30% of r²SCAN's gap or more), so the small cell can hold forms that a film wouldn't. They were all three neutral ones whose filled level lay within 0.3 eV of the conduction edge, three of 13 from there to 0.7, and seven of nine at +1 within 0.6, but none of 13 deeper forms. With electrons kept at the defect, 39 levels moved by 0.05 eV (root mean square; 4% of that gap), and 81 formation energies by 0.06, but 20 others, in which more than five atoms move over 0.5 Å, by 0.18 (15%). At the same structures, 16 r²SCAN levels differed in VASP by 0.04 eV, and 40 formation energies by 0.07 (root mean squares; 3 and 5% of the gap). From each method's conduction edge, 29 levels lay on average 0.57 eV higher in r²SCAN than in the RPA with G₀W₀'s edge, and 0.40 higher in HSE06 (19 and 14% of G₀W₀'s gap). DD-PBE0's and HISS's differed from the RPA's by 2 and 5% of it (root mean squares), though their gaps are 17% wider. Where the ionised vacancy barely stays at its site, how far it settles depends on the search. ", "lab_check": "We found no measured thermodynamic level or formation energy of this defect in an amorphous film, so those and their trends with composition are unchecked. In crystalline ZnO, each method makes the vacancy deep, with no stable +1 charge, as is observed. Its filled level's depth there was 32% (1.0 eV) less than its absorption peak's energy in HSE06, which misses our bar of 0.8 eV, and 9 to 11% less in DD-PBE0 and HISS. With no bar set, 53 neutral vacancies' filled levels in amorphous InGaZnO₄ were compared with the mean optical depths of states in two sorts of transistor, which were put down to vacancies only by comparison with DFT. On average HSE06's were 17 and 31% too shallow, DD-PBE0's 36 and 13% too deep, and HISS's within 15%. HSE06's gap of amorphous InGaZnO₄ is 21% under measured ones, and DD-PBE0's and HISS's are 8 to 9% over.", "cell": {"atoms": "Ga24 Zn48 O84", "side_Å": 12.56, "film's_density_g/cm³": 5.14}, "site": "cell 1, site 117 (Ga2Zn), an O that was chosen at random, apart from its cell's others", "that_O_in_the_perfect_film": {"its_metals_(and_how_many_O_each_has)": "Ga at 1.85 Å (4 O), Ga at 1.87 Å (5 O), Zn at 2.00 Å (4 O)", "Bader_charge_e": -1.32, "electron's_potential_energy_over_the_mean_at_O_eV": 0.26, "atoms_within_3.5_Å_xyz": "O 0.00 0.00 0.00; Ga -0.66 -1.62 0.60; Ga 1.43 0.84 -0.88; Zn -1.54 0.86 0.95; O 1.77 -1.01 -1.76; O -1.94 -0.96 1.82; O 1.43 2.43 0.25; O -0.57 1.65 2.35; O -1.14 -0.63 -2.78; O -2.09 -2.24 -0.42; O -2.94 0.92 -0.43; Zn -2.61 -0.71 -1.54; O 0.53 -2.89 1.09; O 1.04 1.73 -2.47; Ga 0.40 -1.62 -2.81; Ga 0.98 2.53 2.06"}, "cell's_gap_eV": {"r²SCAN": 1.54, "HSE06": 2.8, "DD-PBE0": 4.03, "HISS": 3.71, "HSE06, relaxed": 2.83}, "calculated_static_permittivity_in_the_correction": 10.6, "charges": [{"charge": "+2", "starting_structures": "29", "has_settled_at_another_O_site": {"its_metals_(and_how_many_O_each_has)": "Ga at 1.86 Å (4 O), Zn at 1.95 Å (4 O), Ga at 2.12 Å (5 O), Zn at 2.15 Å (4 O)", "Bader_charge_e": -1.32, "electron's_potential_energy_over_the_mean_at_O_eV": 0.09}, "from_the_chosen_site_Å": 4.95, "film's_change": {"furthest_move": "O by 3.02 Å", "move_over_0.5_Å": "4 O, 3 Zn and 1 Ga", "bonds_broken": "3 Ga–O and 6 Zn–O", "bonds_made": "4 Ga–O and 5 Zn–O"}, "atoms_within_3.5_Å_xyz": "O 0.71 0.22 -1.70; Zn 0.84 1.80 -0.75; O 1.66 -1.77 0.42; Ga 1.95 -0.98 -1.24; O -0.99 -2.19 -0.92; Ga -0.04 -2.53 0.58; Ga -0.88 -0.12 2.49; Zn -2.19 -0.79 -1.42; O -2.09 0.91 1.58; O -0.99 2.54 -0.79; O -0.93 -1.86 1.99; O 0.76 0.58 2.86; Zn -1.48 2.62 1.11; Zn -0.13 0.06 -3.46", "formation_energy_eV": {"r²SCAN": 2.65, "HSE06": 2.92, "DD-PBE0": 3.93, "HISS": 3.75, "HSE06, relaxed": 2.93}, "of_which_the_images'_correction_in_r²SCAN_eV": 0.35, "formation_energy_at_the_chosen_site,_before_it_settles_eV": {"r²SCAN": 3.85, "HSE06": 4.13, "DD-PBE0": 5.15, "HISS": 4.96, "HSE06, relaxed": 4.16}}, {"charge": "+1", "starting_structures": "6, of which 2 gave electrons to the conduction band", "trapped_electrons": {"of_the_highest_filled_level": "Ga with 3 O has 26% (and gains 0.51 e), Zn with 3 O has 15% (and gains 0.19 e)", "closest_of_those_metals": "Ga–Zn at 2.57 Å, against 2.65 in the perfect film"}, "film's_change": {"furthest_move": "O by 1.78 Å", "move_over_0.5_Å": "6 O, 1 Zn and 2 Ga", "bonds_broken": "1 Ga–O and 3 Zn–O", "bonds_made": "2 Ga–O and 5 Zn–O"}, "trapped_electrons'_Kohn–Sham_level_eV": {"r²SCAN": -0.91, "HSE06": -1.67, "DD-PBE0": -2.78, "HISS": -2.34, "HSE06, relaxed": -1.6}, "formation_energy_eV": {"r²SCAN": 4.25, "HSE06": 4.4, "DD-PBE0": 4.98, "HISS": 5.16, "HSE06, relaxed": 4.41}, "of_which_the_images'_correction_in_r²SCAN_eV": 0.11}, {"charge": "0", "starting_structures": "34, of which 4 gave electrons to the conduction band", "trapped_electrons": {"of_the_highest_filled_level": "Zn with 2 O has 21% (and gains 0.48 e), Ga with 3 O has 21% (and gains 0.69 e)", "closest_of_those_metals": "Zn–Ga at 2.34 Å, against 2.65 in the perfect film"}, "film's_change": {"furthest_move": "O by 1.75 Å", "move_over_0.5_Å": "4 O, 1 Ga and 1 Zn", "bonds_broken": "1 Ga–O and 2 Zn–O", "bonds_made": "2 Ga–O and 2 Zn–O"}, "atoms_within_3.5_Å_xyz": "Zn -1.20 0.73 0.62; Ga -0.69 -1.53 0.99; O 1.66 -0.79 -1.39; Ga 1.78 1.11 -1.12; O -1.16 -0.38 -2.18; O -0.65 1.88 2.01; O 1.46 2.44 0.12; Ga 0.28 -1.47 -2.44; O -2.91 0.93 -0.40; O 0.48 -3.00 0.92; O -2.28 -2.22 0.11; Zn -2.81 -0.88 -1.30; O 1.14 1.78 -2.67; Ga 0.98 2.69 1.97", "trapped_electrons'_Kohn–Sham_level_eV": {"r²SCAN": -0.78, "HSE06": -1.5, "DD-PBE0": -2.57, "HISS": -2.06, "HSE06, relaxed": -1.53}, "formation_energy_eV": {"r²SCAN": 3.82, "HSE06": 3.63, "DD-PBE0": 3.7, "HISS": 4.0, "HSE06, relaxed": 3.63}}], "level_(+2/0)_from_the_conduction_edge_eV": {"r²SCAN": 0.58, "HSE06": 0.36, "DD-PBE0": -0.12, "HISS": 0.12, "HSE06, relaxed": 0.35}, "stable_charge_at_the_conduction_edge,_before_any_hop": {"r²SCAN": "+2", "HSE06": "+2", "DD-PBE0": "0", "HISS": "+2", "HSE06, relaxed": "+2"}, "those_methods_agree_on_it": false, "levels_with_every_charge_at_the_chosen_site_eV": {"(+2/0)": {"r²SCAN": -0.02, "HSE06": -0.25, "DD-PBE0": -0.72, "HISS": -0.48, "HSE06, relaxed": -0.27}, "(+2/+1)": {"r²SCAN": 0.4, "HSE06": 0.27, "DD-PBE0": -0.17, "HISS": 0.2, "HSE06, relaxed": 0.25}, "(+1/0)": {"r²SCAN": -0.43, "HSE06": -0.77, "DD-PBE0": -1.28, "HISS": -1.16, "HSE06, relaxed": -0.78}}, "correlation_energy_U_there,_the_second_electron's_level_less_the_first's_eV": {"r²SCAN": -0.82, "HSE06": -1.03, "DD-PBE0": -1.1, "HISS": -1.37, "HSE06, relaxed": -1.03}, "repeats": [{"method": "Exact exchange with RPA correlation in our DFT code, on r²SCAN's orbitals, with a screening cutoff of 200 eV and at the same k-point and structures. The program warns of so coarse a mesh, but in one InGaZnO₄ cell a 2×2×2 one moved a level and two barriers by under 0.01 eV (about 1% of a barrier). The gap and the edge are G₀W₀'s, on r²SCAN, with a 2×2×2 mesh and a screening cutoff of 100 eV, and the images' correction is r²SCAN's.", "cell's_gap_eV": 3.45, "level_(+2/0)_from_the_conduction_edge_eV": -0.04}], "notes": ["At charge +1, the program warns of unconfirmed_state in r²SCAN, HSE06, DD-PBE0, HISS and relaxed HSE06.", "At charge 0, the film doesn't go back once the defect is undone, but in r²SCAN stays 0.15 eV over where it began."], "note_on_the_runs": "A run of rough relaxations has up to four, with the time of all and the steps of the longest.", "run_times": ["rough r²SCAN relaxations of a search, in our DFT code, 51 runs (155 to 156 atoms): 156 to 2,138 s each on 4 vCPUs (AMD EPYC, AMD EPYC 9755, Intel Xeon).", "relaxations with a learned potential, and not DFT, 2 runs (155 atoms): 6 s each on one shared H100.", "r²SCAN relaxation and single point, in our DFT code, 6 runs (155 to 156 atoms): 150 to 778 s each on 8 vCPUs (AMD EPYC, AMD EPYC 9755, Intel Xeon).", "single points in HSE06, DD-PBE0, HISS, with the search for lower states, in our DFT code (155 atoms): 883 s on 16 vCPUs (AMD EPYC).", "HSE06 relaxation and single point, in our DFT code (155 atoms): 455 s on 16 vCPUs (AMD EPYC).", "single points in HSE06, DD-PBE0, HISS, with the search for lower states, in our DFT code, 3 runs (155 atoms): 35 to 161 s each on one H100.", "HSE06 relaxation and single point, in our DFT code, 3 runs (155 atoms): 19 to 56 s each on one H100.", "the molecule O₂ in each method, in our DFT code (2 atoms): 43 s on one H200.", "r²SCAN force constants by finite differences, in our DFT code (156 atoms): 383 s on 8 vCPUs (AMD EPYC 9755).", "single point with r²SCAN, then GW, in our DFT code (156 atoms): 45 s on one H100.", "single point with r²SCAN, then the RPA, in our DFT code, 2 runs (155 atoms): 76 to 84 s each on one H100.", "rough r²SCAN relaxations of a search, in our DFT code (156 atoms): 7 s on one H200.", "r²SCAN relaxation and single point, in our DFT code (156 atoms): 11 s on one H200.", "single points in HSE06, DD-PBE0, HISS, with the search for lower states, in our DFT code (156 atoms): 33 s on one H200.", "HSE06 relaxation and single point, in our DFT code (156 atoms): 18 s on one H200.", "single points in r²SCAN, HSE06, DD-PBE0, HISS, with the search for lower states, in our DFT code (156 atoms): 92 s on one H200.", "single points in HSE06, with the search for lower states, in our DFT code (156 atoms): 30 s on one H200."]}